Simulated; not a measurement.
{"formula": "Ge5Se4S", "space_group": "C2/m", "property": "Seebeck coefficient against doping and temperature", "of": {"carriers": "holes"}, "method": {"name": "Boltzmann equation at a constant relaxation time, on HSE06's bands with spin–orbit coupling, as our own script fitted them to its levels and r²SCAN's", "program": "The DFT code and BoltzTraP2 26.3.1", "known_error": "In our tests on five undoped semimetals at 300 K, it had the wrong sign in two, and missed the measured coefficients by 8 to 79 μV/K, while it gave another, Fe₂VAl, a false gap of about 1 eV. In later tests with the DFT code on ScAs and WSi₂, whose bands overlap by over 1 eV, it had the right signs, and missed their small coefficients by up to 7 μV/K. In our tests on 16 doped crystals with gaps under 1 eV in r²SCAN, it missed 66 measured coefficients by 20 μV/K in the median, and nine in ten by under 70."}, "notes": ["BoltzTraP2 interpolated the bands from 623 k-points that symmetry leaves distinct, and misses further points near the edges by about 9 meV.", "The undoped values hang on the gap, and the coefficient above all on the assumption that electrons and holes have the same relaxation time.", "Each mass is that of one parabolic band with as many holes and the same conductivity or Seebeck coefficient. Those are of the holes alone, and count the undoped crystal's own among them.", "The values without an axis are for grains of all orientations side by side. In so low a symmetry the axes are the conductivity's principal ones, which are found anew at each doping and temperature.", "While one sign of carrier conducts, the coefficient depends on how the relaxation time changes with energy, and not on its length. The second set of values has scattering in proportion to the density of states, which in doped crystals missed measurements by more, nearly always falling short, and sometimes had the wrong sign.", "Doping only moves the Fermi level in the static crystal's bands, which is crude at 10²¹ per cm³. Phonon drag and polarons are left out, and whether the crystal can be so doped or so heated isn't calculated."], "caution": "Some of these results are doubtful; see the notes after them.", "values": {"net_doping_per_cm3": [1e+18, 1e+19, 1e+20, 1e+21], "seebeck_coefficient_microvolt_per_K": {"300 K": [218, 89, 38, null], "600 K": [134, 159, 82, null], "900 K": [76, 151, 133, null]}, "seebeck_coefficient_with_scattering_by_density_of_states_microvolt_per_K": {"300 K": [149, 32, -2, null], "600 K": [154, 79, 0, null], "900 K": [121, 100, 13, null]}, "seebeck_coefficient_by_axis_microvolt_per_K": {"best conducting": {"300 K": [216, 88, 38, null], "600 K": [133, 158, 83, null], "900 K": [77, 151, 133, null]}, "second": {"300 K": [218, 89, 38, null], "600 K": [132, 160, 81, null], "900 K": [73, 151, 132, null]}, "third": {"300 K": [219, 89, 38, null], "600 K": [136, 160, 81, null], "900 K": [79, 153, 133, null]}}, "conductivity_over_relaxation_time_1e18_per_ohm_m_s": {"300 K": [0.56, 4.4, 25, null], "600 K": [1.2, 4.0, 24, null], "900 K": [3.5, 4.7, 23, null]}, "conductivity_over_relaxation_time_by_axis_1e18_per_ohm_m_s": {"best conducting": {"300 K": [0.58, 4.5, 26, null], "600 K": [1.3, 4.0, 25, null], "900 K": [3.5, 4.8, 23, null]}, "second": {"300 K": [0.55, 4.3, 26, null], "600 K": [1.2, 3.9, 25, null], "900 K": [3.5, 4.7, 23, null]}, "third": {"300 K": [0.55, 4.3, 25, null], "600 K": [1.2, 3.9, 24, null], "900 K": [3.4, 4.7, 23, null]}}, "undoped_seebeck_coefficient_microvolt_per_K": {"300 K": 152, "600 K": 87, "900 K": 63}, "undoped_seebeck_coefficient_with_scattering_by_density_of_states_microvolt_per_K": {"300 K": 258, "600 K": 161, "900 K": 122}, "undoped_seebeck_coefficient_by_axis_microvolt_per_K": {"best conducting": {"300 K": 149, "600 K": 87, "900 K": 64}, "second": {"300 K": 148, "600 K": 84, "900 K": 59}, "third": {"300 K": 159, "600 K": 91, "900 K": 65}}, "undoped_conductivity_over_relaxation_time_1e18_per_ohm_m_s": {"300 K": 0.095, "600 K": 1.1, "900 K": 3.4}, "undoped_conductivity_over_relaxation_time_by_axis_1e18_per_ohm_m_s": {"best conducting": {"300 K": 0.099, "600 K": 1.1, "900 K": 3.4}, "second": {"300 K": 0.094, "600 K": 1.1, "900 K": 3.4}, "third": {"300 K": 0.093, "600 K": 1.1, "900 K": 3.3}}, "undoped_carriers_of_each_sign_per_cm3": {"300 K": 1.2e+17, "600 K": 1.8e+18, "900 K": 7.1e+18}, "fermi_level_below_the_valence_band_top_eV": {"300 K": [0.01, 0.12, 0.35, null], "600 K": [-0.01, 0.09, 0.33, null], "900 K": [0.0, 0.06, 0.3, null]}, "conductivity_mass_in_electron_masses": {"300 K": [0.051, 0.065, 0.11, null], "600 K": [0.065, 0.073, 0.12, null], "900 K": [0.085, 0.088, 0.12, null]}, "seebeck_mass_in_electron_masses": {"300 K": [0.12, 0.15, 0.27, null], "600 K": [0.15, 0.17, 0.31, null], "900 K": [0.2, 0.22, 0.37, null]}, "highest_power_factor_over_relaxation_time_1e10_W_per_m_K2_s": {"300 K": 6.4, "600 K": 38, "900 K": 90}, "doping_at_that_power_factor_per_cm3": {"300 K": 3e+20, "600 K": 3e+20, "900 K": 4e+20}, "seebeck_coefficient_at_that_power_factor_microvolt_per_K": {"300 K": 36, "600 K": 82, "900 K": 117}, "with_a_coefficient_of_at_least_100_microvolt_per_K": {"highest_power_factor_over_relaxation_time_1e10_W_per_m_K2_s": {"300 K": 3.5, "600 K": 13}, "doping_at_that_power_factor_per_cm3": {"300 K": 7e+18, "600 K": 4e+19}, "seebeck_coefficient_at_that_power_factor_microvolt_per_K": {"300 K": 104, "600 K": 101}}, "gap_of_these_bands_eV": 0.14}, "structure": {"cell": {"a": 13.07, "b": 3.947, "c": 9.663, "beta": 119.5}, "sites": [["Ge", "2a", 0, 0, 0], ["Ge", "4i", 0.1965, 0, 0.7944], ["Ge", "4i", 0.4025, 0, 0.5953], ["Se", "4i", 0.1983, 0, 0.3027], ["Se", "4i", 0.3979, 0, 0.0983], ["S", "2c", 0, 0, 0.5]], "relaxed_in": "r²SCAN", "starting_structure": "a calculated one from the Alexandria database"}, "ground_state": {"method": "r²SCAN", "program": "dft", "energy_above_hull_meV_per_atom": 120, "magnetic_order": "none"}, "notes_on_the_results": {"notes": ["The bands are r²SCAN's, corrected by a fit to HSE06's own levels at 41 k-points. Near the edges the fit misses a point that is left out of it by about 7 meV, on average.", "The bands have a gap of 0.14 eV, against a gap of 0.03 eV in r²SCAN with spin–orbit coupling. A narrow gap or an overlap can change much with the method, and these results with it. HSE06 was made self-consistent on a thin k-mesh, which can widen a narrow gap by about 0.05 eV.", "Within 0.3 eV of their top, the valence bands have maxima at the zone-boundary point k = (1, 0, −0.5) (one valley), at the zone-boundary point k = (0.5, 0.5, −0.5) (2 valleys) and at the zone-boundary point k = (0, 0, 0.5) (one valley, 0.01 eV lower). Here k is in the reciprocal axes of the conventional cell. Valleys with a barrier of under 15 meV between them count as one.", "If the real crystal has a gap, even HSE06 may leave it too narrow or closed, since the structure was relaxed without one, which can move the bonds that set it.", "The undoped crystal's own electrons and holes change the coefficient by 10 μV/K or more up to 10¹⁸ per cm³ at 600 K and up to 10¹⁹ at 900 K, and the second set's often at heavier doping and lower temperature too. Those values hang on the gap, and on giving electrons and holes the same relaxation time.", "A null Seebeck coefficient at one doping is where the Fermi level would lie over 0.5 eV beyond the gap, which wasn't calculated.", "The highest power factor is sought among the dopings of 10¹⁷ to 10²¹ per cm³ that give the coefficient the carriers' own sign, and leave the Fermi level within 0.5 eV of the gap. At 300, 600 and 900 K it is still rising at one of those limits. At 300 and 600 K its coefficient is under 100 μV/K in size, so the carriers' own conduction of heat would leave a poor thermoelectric.", "The remaining notes are on the crystal's structure and ground state.", "The ground state's bands, in r²SCAN, touch or overlap only slightly, and that functional can close a real gap."]}, "run_times": {"this_property": ["r²SCAN+SOC single point with band energies, 12 runs (10 atoms, 108 k-points): from 13 s (bands at 15 k-points) to 42 s (bands at 90 k-points) on 16 vCPUs (AMD EPYC), summing to 5.2 min.", "Gaussian-process model of a hybrid's correction to the bands, 3 runs: 1 to 2 s each on 4 vCPUs (Intel Xeon), summing to 5 s.", "HSE06+SOC single point with band energies, 3 runs (10 atoms, 24 k-points, light settings): from 1.7 min (bands at 9 k-points) to 2.3 min (bands at 12 k-points) on 16 vCPUs (AMD EPYC), summing to 5.7 min.", "BoltzTraP2, band interpolation and Boltzmann transport (10 atoms, 9 bands, 623 irreducible k-points): 30 s on 4 vCPUs (Intel Xeon).", "BoltzTraP2, band interpolation and search for valleys (10 atoms, 9 bands, 623 irreducible k-points): 23 s on 4 vCPUs (Intel Xeon).", "Together these used 3.0 vCPU-hours."]}}